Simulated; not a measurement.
{"formula": "C12H24N10O8Zn", "space_group": "P-1", "property": "band gap", "method": {"name": "HSE06, without phonons or spin–orbit coupling, but for the values that name the coupling", "program": "dft", "known_error": "In our tests on crystals of molecules or rare-gas atoms, HSE06's gap was 2 to 4.6 eV narrower than our G₀W₀'s and 3.8 narrower than one measured band gap, though 0.3 above one edge of absorption."}, "notes": ["HSE06's band edges were sought on its k-mesh, at points where the ground state's bands lie at or near their edges, and where its own levels pointed to a narrower gap. So a place that symmetry doesn't fix is usually taken from those bands, and is only rough.", "Coordinates of k are in the reciprocal axes of the conventional cell."], "values": {"band_gap_eV": 4.2, "gap_type": "indirect, but nearly direct", "valence_top_at": "zone-boundary point k = (0.5, 0, 0)", "conduction_bottom_at": "near k = (0.36, 0.17, 0.51)", "least_direct_gap_eV": 4.21, "least_direct_gap_at": "zone-boundary point k = (0.5, 0, 0.5)", "band_gap_with_spin_orbit_eV": 4.2}, "structure": {"cell": {"a": 7.873, "b": 8.583, "c": 8.542, "alpha": 84.44, "beta": 65.41, "gamma": 70.35}, "sites": [["Zn", "1a", 0, 0, 0], ["C", "2i", 0.0036, 0.1617, 0.2939], ["C", "2i", 0.0387, 0.7788, 0.5438], ["C", "2i", 0.0964, 0.292, 0.4743], ["C", "2i", 0.2068, 0.794, 0.406], ["C", "2i", 0.2675, 0.9242, 0.6042], ["C", "2i", 0.3228, 0.8665, 0.4382], ["O", "2i", 0.0965, 0.7554, 0.0543], ["O", "2i", 0.2959, 1.0008, 0.9336], ["O", "2i", 0.3476, 0.5122, 0.8037], ["O", "2i", 0.4174, 0.2448, 0.993], ["N", "2i", 0.0908, 0.3341, 0.6235], ["N", "2i", 0.1049, 0.9117, 0.7368], ["N", "2i", 0.2418, 0.3904, 0.5801], ["N", "2i", 0.2482, 0.3211, 0.3414], ["N", "2i", 0.3353, 0.3829, 0.4118], ["H", "2i", 0.033, 0.71, 0.1671], ["H", "2i", 0.1317, 0.1723, 0.1842], ["H", "2i", 0.1788, 0.6659, 0.964], ["H", "2i", 0.2455, 0.7504, 0.2767], ["H", "2i", 0.3035, 0.4735, 0.7262], ["H", "2i", 0.3324, 0.0951, 0.9504], ["H", "2i", 0.3536, 0.9815, 0.6353], ["H", "2i", 0.3756, 0.9046, 0.9728], ["H", "2i", 0.3504, 0.2859, 0.1157], ["H", "2i", 0.4018, 0.3433, 0.9235], ["H", "2i", 0.455, 0.8796, 0.3346], ["H", "2i", 0.4592, 0.5495, 0.7258]], "relaxed_in": "r²SCAN+rVV10", "starting_structure": "a measured one from the Crystallography Open Database"}, "ground_state": {"method": "r²SCAN+rVV10", "program": "dft", "energy_above_hull_meV_per_atom": 182, "band_gap_eV": 3.44, "magnetic_order": "none"}, "notes_on_the_results": {"notes": ["Spin–orbit coupling doesn't change the gap in r²SCAN on this structure, and so is taken not to change HSE06's.", "The remaining notes are on the crystal's structure and ground state.", "Its volume ends 5% smaller than in the measured structure from which it began. The calculation leaves out thermal and zero-point expansion."]}, "run_times": {"this_property": ["HSE06 single point with band energies (55 atoms, 12 k-points, bands at 8 k-points): 29 s on 16 vCPUs (AMD EPYC).", "r²SCAN single point, 2 runs (55 atoms): 11 s (80 k-points) and 12 s (3×3×3 k-mesh) on 16 vCPUs.", "r²SCAN single point with band energies, 3 runs (55 atoms, 3×3×3 k-mesh): from 23 s (bands at 30 k-points) to 46 s (bands at 108 k-points) on 16 vCPUs (Intel Xeon), summing to 99 s.", "r²SCAN+SOC single point with band energies (55 atoms, 3×3×3 k-mesh, with a search for the band edges over many further k-points): 25 s on 16 vCPUs (Intel Xeon).", "Together these used 47 vCPU-minutes.", "Of these, the runs added for a study of the band edges with spin–orbit coupling (methods run: r²SCAN, r²SCAN+SOC) used 39 vCPU-minutes.", "A calculation may also rest on runs that weren't added for it."]}}